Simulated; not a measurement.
{"formula": "Ag3BiO3", "space_group": "I4_1", "property": "doping limits", "method": {"name": "r²SCAN supercells of the charged native defects, at one k-point, corrected for their size, and set against HSE06's band edges", "program": "VASP 6.6.1, with our DFT code for the band edges and the permittivity, and pydefect 0.10.1 for the correction", "known_error": "Where two crystals' limits differed by 0.75 eV or more, the one with the lower value had reached the higher measured carrier density in 26 of 26 p-type pairs, mostly against three oxides, and 36 of 47 n-type ones, and in wide gaps the limits can be too hopeful by 0.7 eV or more."}, "notes": ["The limits are from vacancies of Ag, Bi and O; interstitial Ag, Bi and O; the antisites O on Ag, O on Bi, Ag on O, Bi on O, Bi on Ag and Ag on Bi. Of the sites of Ag and O, only three each were calculated. Net charges are in brackets, with any spin. With its electrons paired, each is taken at its usual charges, or, if it has none, at growing charges of both signs, up to one that is too great for it, and beyond 4 only as far as its ions' full charges lead. Unpaired electrons are tried where one of those states has a level for them. A listed state needn't be the defect's stable one anywhere in the gap, and at a high charge may include carriers that the host traps beside it. The supercell has 112 atoms, and its images lie 11.0 Å apart. There, at one mean-value k-point, away from Γ, VASP relaxed 156 defect structures with PBEsol, and then, with r²SCAN, each defect's best at each charge that it held. A relaxation stops, often at its first step in the second functional, once it is predicted to gain under 4 meV more in the first or 8 meV in the second, and that gain is counted. One that runs out of steps may have up to 50 meV left. The size correction (after Kumagai and Oba) uses a static permittivity of 15.0 to 17.0 by axis.", "A limit is the Fermi level at which the first of these native defects costs nothing, and says nothing of whether a dopant dissolves or is shallow.", "The remaining notes are on the crystal's structure and ground state.", "r²SCAN puts Cu's and Ag's filled d levels too high, so such a compound's gap is typically 0.8 to 1.5 eV too narrow, and can close."], "caution": "Some of these results are doubtful; see the notes after them.", "structure": {"cell": {"a": 14.276, "c": 8.783}, "sites": [["Ag", "8b", 0.0001, 0.2295, 0], ["Ag", "8b", 0.0263, 0.5886, 0.1168], ["Ag", "8b", 0.054, 0.4095, 0.7849], ["Ag", "8b", 0.0595, 0.9169, 0.2253], ["Ag", "8b", 0.1449, 0.1965, 0.7666], ["Ag", "8b", 0.1492, 0.7158, 0.2464], ["Bi", "8b", 0.0986, 0.7783, 0.6299], ["Bi", "8b", 0.0994, 0.2716, 0.3777], ["O", "8b", 0.0376, 0.9075, 0.6637], ["O", "8b", 0.0354, 0.3994, 0.3377], ["O", "8b", 0.0443, 0.2822, 0.6525], ["O", "8b", 0.0429, 0.7945, 0.3617], ["O", "8b", 0.1254, 0.245, 0.1317], ["O", "8b", 0.1277, 0.7558, 0.8762]], "relaxed_in": "r²SCAN", "starting_structure": "a measured one from the Crystallography Open Database"}, "values": {"host_band_gap_eV": 2.62, "p_type_limit_above_valence_band_eV": null, "n_type_limit_below_conduction_band_eV": 1.41, "growth_for_these_limits": "the one that needs the least gas"}, "ground_state": {"method": "r²SCAN", "program": "our DFT code", "energy_above_hull_meV_per_atom": 3, "magnetic_order": "none"}, "notes_on_the_results": {"notes": ["Aligned by the mean electrostatic potential, HSE06's valence-band top lies 0.59 eV below r²SCAN's, and its conduction-band bottom 0.18 eV above r²SCAN's, whose gap is 1.85 eV with the supercell's settings. These values leave out spin–orbit coupling, which narrows the ground state's gap by 0.08 eV. The chemical potentials are bounded by the crystal's competing phases, calculated in our DFT code with r²SCAN at 0 K, and by O₂ at 1000 K and 1 bar, with free energies from CODATA and the NIST-JANAF tables. Any lower form of its own formula is ignored. These energies put the crystal 3 meV per atom above its competing phases of other formulas, which is within the functional's error, so it is taken as level with them, which narrows the chemical potentials' range or fixes them.", "p-type limit: not settled, since the whole cell rearranged around one form of Bi on O (5+), which might pin first. The structures that did settle put it at 0.07 eV or more, counted from the valence-band top into the gap. With the Fermi level at that value, the O vacancy (2+) costs nothing. This is with chemical potentials, counted from the elements at 0 K, of 0.00 eV for Ag, −2.45 eV for Bi and −0.50 eV for O, in equilibrium with solid Bi₂O₃ from the Materials Project, solid Ag₅BiO₄ from the Materials Project and solid Ag₃O from the Materials Project. By these energies the crystal can't form from O₂ at 1000 K and 1 bar (−1.10 eV for O), so the growth that needs the least of that gas is taken, whether or not it is the best. For p-type doping it is usually the worst.", "In that growth, with the Fermi level at the valence-band top, the formation energies, in the order in which the donors would pin it, are −0.14 eV for the O vacancy (2+), −0.01 eV for Bi on Ag (2+), 0.44 eV for interstitial Bi (3+), 0.37 eV for interstitial Ag (+), 0.90 eV for Ag on O (2+, spin 1/2), 2.09 eV for Bi on O (4+, spin 1/2), 1.63 eV for Ag on O (3+), 3.24 eV for Bi on O (5+), 2.34 eV for Bi on O (3+), 0.88 eV for the O vacancy (+, spin 1/2), 1.79 eV for interstitial Bi (2+, spin 1/2), 1.55 eV for Ag on O (+), 1.58 eV for Bi on Ag (+, spin 1/2), 3.54 eV for Bi on O (2+, spin 1/2), 2.58 eV for O on Ag (+), 4.05 eV for O on Bi (+) and 4.77 eV for Bi on O (+). Where a defect costs more at a greater charge, by these energies it never takes that charge with the Fermi level in the gap. Around the O vacancy (2+), its nearest Bi (at first 2.06 Å away) moves about 0.95 Å inwards, and its 3 nearest Ag (at first 2.15 to 2.50 Å away) move by 0.1 to 0.5 Å outwards.", "n-type limit: 1.41 eV, counted from the conduction-band bottom into the gap. With the Fermi level there, the Ag vacancy (−) costs nothing. This is in the same growth.", "In that growth, with the Fermi level at the conduction-band bottom, the formation energies, in the order in which the acceptors would pin it, are −1.41 eV for the Ag vacancy (−), −2.04 eV for Ag on Bi (2−), −2.66 eV for O on Ag (3−), −1.52 eV for interstitial O (2−), −2.16 eV for the Bi vacancy (3−), −0.57 eV for Ag on Bi (−, spin 1/2), −2.83 eV for O on Bi (5−), −2.01 eV for O on Bi (4−, spin 1/2), −1.09 eV for O on Bi (3−), −0.71 eV for O on Ag (2−, spin 1/2), −0.33 eV for O on Bi (2−, spin 1/2), −0.11 eV for interstitial O (−, spin 1/2), −0.16 eV for the Bi vacancy (2−, spin 1/2), 0.28 eV for O on Ag (−), 1.57 eV for Ag on O (4−, spin 1/2), 1.88 eV for Ag on O (3−, spin 1), 2.47 eV for Ag on O (2−, spin 1/2), 1.33 eV for O on Bi (−), 3.99 eV for Bi on O (3−), 4.50 eV for Bi on O (2−, spin 1/2), 2.71 eV for Ag on O (−) and 4.64 eV for Bi on O (−). Around the Ag vacancy (−), its 2 nearest O (at first 2.14 Å away) move by under 0.05 Å on average.", "HSE06 often falls short in a gap this wide. DD-RSH-CAM, a hybrid whose exact exchange follows the crystal's screening in r²SCAN, puts the band edges 3.0 eV apart, by our DFT code and without spin–orbit coupling. In oxides that is often 0.5 eV or more too wide. With its edges in place of HSE06's, the same defects would give an n-type limit of 1.36 eV. In our tests on four oxides and nitrides, published n-type limits lay within about 0.2 eV of DD-RSH-CAM's, and three p-type ones between the two hybrids'.", "Interstitial Bi (5+), interstitial Bi (4+), O on Ag (3+), O on Ag (2+), O on Bi (3+), O on Bi (2+), Bi on Ag (4+) and Bi on Ag (3+) are left out, since each doesn't hold that charge here, and takes electrons from the valence band or from distant atoms. Whether a defect holds a charge was tested only in PBEsol or r²SCAN, so a state that is left out might be held with the Fermi level between r²SCAN's band edge and HSE06's. A hole or an electron in a wide orbital that is made of a band's own states is taken to move with that band's edge from r²SCAN to HSE06. The formation energies above include that change, which is 1.18 eV for O on Ag (+), 1.18 eV for O on Bi (+), 1.18 eV for Ag on O (3+), 1.18 eV for Bi on O (5+), 0.59 eV for the Bi vacancy (2−, spin 1/2), 0.59 eV for O on Ag (2−, spin 1/2), 0.18 eV for Ag on O (4−, spin 1/2) and 0.18 eV for Bi on O (2−, spin 1/2)."]}, "run_times": {"this_property": ["Our DFT code, HSE06 single point with band energies (56 atoms, 2×2×2 k-mesh, bands at 2 k-points): 8.8 min on 32 vCPUs (Intel Xeon).", "Our DFT code, r²SCAN single point with band energies (56 atoms, 24 k-points, bands at 4 k-points): 39 s on 16 vCPUs (Intel Xeon).", "Our DFT code, r²SCAN DFPT Γ-point phonons, permittivity and Born charges with their ground state (56 atoms, 3×3×3 k-mesh, further k-points of its own for the field's response): 21 min on 16 vCPUs (Intel Xeon).", "pydefect, finite-size charge corrections, 197 runs: 2 to 4 s each on 4 vCPUs, summing to 8.0 min.", "Our DFT code, r²SCAN DFPT permittivity and Born charges with their ground state (56 atoms, 3×3×3 k-mesh, further k-points of its own for the field's response): 3.0 min on 16 vCPUs (Intel Xeon).", "Our DFT code, RPA@r²SCAN dielectric matrix at one q-point with its ground state (56 atoms, 1 k-point, 3,733 empty bands, 100 eV screening cutoff): 5.4 min on 16 vCPUs (Intel Xeon).", "Our DFT code, DD-RSH-CAM single point (56 atoms, 2×2×2 k-mesh): 5.8 min on 32 vCPUs (Intel Xeon).", "Our DFT code, DD-RSH-CAM's screened stand-in single point with band energies (56 atoms, 2×2×2 k-mesh, bands at 2 k-points): 7.8 min on 32 vCPUs (Intel Xeon).", "Its runs, timed or not, include those on the perfect crystal, and any on an element, but not those behind its hull of competing phases."]}}